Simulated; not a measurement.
{"formula": "CsK(SH)2", "space_group": "Pm", "property": "band gap", "method": {"name": "HSE06, without phonons or spin–orbit coupling, but for the values that name the coupling", "program": "dft", "known_error": "In our tests on crystals other than halides to which it gave 4 to 6 eV, HSE06 missed 14 measured band gaps by 0.4 eV on average, nearly always too narrow, and 28 edges of absorption by as much, either way."}, "structure": {"cell": {"a": 4.536, "b": 5.198, "c": 6.94, "beta": 101.64}, "sites": [["Cs", "1a", 0, 0, 0], ["K", "1b", 0.4523, 0.5, 0.5235], ["H", "1a", 0.7085, 0, 0.3583], ["H", "1b", 0.7731, 0.5, 0.1628], ["S", "1a", 0.9518, 0, 0.5059], ["S", "1b", 0.5, 0.5, 0.0432]], "relaxed_in": "r²SCAN+rVV10", "starting_structure": "a calculated one from the Open Quantum Materials Database"}, "values": {"band_gap_eV": 4.2, "gap_type": "direct", "valence_top_at": "Γ", "conduction_bottom_at": "Γ", "least_direct_gap_eV": 4.2, "band_gap_with_spin_orbit_eV": 4.17}, "ground_state": {"method": "r²SCAN+rVV10", "program": "dft", "energy_above_hull_meV_per_atom": 46, "band_gap_eV": 3.53, "magnetic_order": "none"}, "notes_on_the_results": {"notes": ["The gap with spin–orbit coupling is HSE06's, less the 0.03 eV that the coupling takes from the gap in r²SCAN on this structure."]}, "run_times": {"this_property": ["HSE06 single point with band energies (6 atoms, 30 k-points, bands at 7 k-points): 6 s on 16 vCPUs (AMD EPYC).", "r²SCAN single point, 2 runs (6 atoms): 5 s (60 k-points) and 16 s (240 k-points) on 4 vCPUs (Intel Xeon).", "r²SCAN single point with band energies, 2 runs (6 atoms, 60 k-points): 9 s (bands at 15 k-points) and 21 s (bands at 134 k-points) on 4 vCPUs (Intel Xeon).", "r²SCAN+SOC single point with band energies (6 atoms, 60 k-points, with a search for the band edges over many further k-points): 24 s on 16 vCPUs (Intel Xeon).", "Together these used 11 vCPU-minutes.", "Of these, the runs added for a study of the band edges with spin–orbit coupling (methods run: r²SCAN, r²SCAN+SOC) used 9.8 vCPU-minutes.", "A calculation may also rest on runs that weren't added for it."]}}